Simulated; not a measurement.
{"formula": "NaCa4(BO3)3", "space_group": "Ama2", "property": "spin–orbit splittings at the band edges", "method": {"name": "r²SCAN with spin–orbit coupling", "program": "dft", "known_error": "In our tests on 11 semiconductors with no atom heavier than tellurium, r²SCAN's split-off energies were typically 5% under the measured ones (in Carrier and Wei, arXiv:cond-mat/0403409), while its gaps are usually too narrow, and its spin splittings have had only one test against measurement (Sakano et al., arXiv:1205.3005)."}, "notes": ["The bands, and so the gap, were made self-consistent with spin–orbit coupling, with no atom moved.", "Coordinates of k are in the reciprocal axes of the conventional cell.", "The remaining notes are on the crystal's structure and ground state.", "The gap in r²SCAN is typically 20 to 30% too narrow, by our tests."], "structure": {"cell": {"a": 10.655, "b": 11.205, "c": 6.469}, "sites": [["Na", "4b", 0.25, 0.0727, 0.0051], ["Ca", "4a", 0, 0, 0.4318], ["Ca", "4b", 0.25, 0.3497, 0.205], ["Ca", "8c", 0.0282, 0.2861, 0.5719], ["B", "4a", 0, 0, 0.8558], ["B", "4b", 0.25, 0.1217, 0.4189], ["B", "4b", 0.25, 0.3286, 0.7792], ["O", "4a", 0, 0, 0.0672], ["O", "4b", 0.25, 0.0458, 0.5828], ["O", "4b", 0.25, 0.3602, 0.5744], ["O", "8c", 0.0284, 0.3964, 0.2506], ["O", "8c", 0.1389, 0.161, 0.3255], ["O", "8c", 0.1386, 0.3107, 0.885]], "relaxed_in": "r²SCAN", "starting_structure": "a measured one from the Crystallography Open Database"}, "values": {"r²SCAN_gap_without_the_coupling_eV": 4.86, "r²SCAN_gap_with_the_coupling_eV": 4.86, "valence_top_at": "zone-boundary point k = (0, 1, 0)", "conduction_bottom_at": "Γ", "valence_spin_splitting_meV": 0, "valence_spin_splitting_coefficient_α_eV_Å": "under 0.05", "conduction_spin_splitting_meV": 0, "conduction_spin_splitting_coefficient_α_eV_Å": "under 0.05"}, "ground_state": {"method": "r²SCAN", "program": "dft", "energy_above_hull_meV_per_atom": 3, "magnetic_order": "none"}, "notes_on_the_results": {"notes": ["Without the coupling, neither edge is a threefold level that lies clear of the other bands, so no split-off energy is given.", "Spins at the valence edge: the band's two branches lie within 1 meV of each other. Near the zone-boundary point k = (0, 1, 0) they have no splitting that is linear in k, or one with a coefficient under 0.05 eV Å.", "Spins at the conduction edge: the band's two branches lie within 1 meV of each other. Near Γ they have no splitting that is linear in k, or one with a coefficient under 0.05 eV Å."]}, "run_times": {"this_property": ["r²SCAN+SOC single point with band energies (34 atoms, 24 k-points, with a search for the band edges over many further k-points): 2.2 min on 16 vCPUs (AMD EPYC)."]}}